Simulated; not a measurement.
{"formula": "Ba2P2O7", "space_group": "Pnma", "property": "effective masses", "method": {"name": "r²SCAN without spin–orbit coupling or phonons, as the bare bands' conductivity masses, averaged over each edge's carriers at 300 K", "program": "The DFT code and BoltzTraP2 26.3.1", "known_error": "We have no test on bands as narrow as its holes', whose masses depend strongly on the functional, and whose real carriers often hop as small polarons, while in our tests the electrons' masses of 12 semiconductors were 8% off HSE06's."}, "notes": ["A carrier's mass is the harmonic mean over directions.", "The distance to the next band is the least at one k-point, among the states within 0.1 eV of the edge.", "Values are capped at 50 mₑ. A heavier mass is only rough, and the interpolation's noise can make it far too light.", "The remaining notes are on the crystal's structure and ground state.", "The gap in r²SCAN is typically 20 to 30% too narrow, by our tests."], "caution": "The crystal's structure or ground state is in some doubt; see the notes after the results.", "structure": {"cell": {"a": 9.314, "b": 5.622, "c": 13.87}, "sites": [["Ba", "4c", 0.1389, 0.25, 0.0826], ["Ba", "4c", 0.1582, 0.25, 0.7545], ["P", "4c", 0.0472, 0.25, 0.3147], ["P", "4c", 0.2814, 0.25, 0.4569], ["O", "4c", 0.1173, 0.25, 0.4213], ["O", "4c", 0.2736, 0.25, 0.5666], ["O", "4c", 0.3865, 0.25, 0.1687], ["O", "8d", 0.0963, 0.0258, 0.2623], ["O", "8d", 0.1443, 0.5266, 0.919]], "relaxed_in": "r²SCAN", "starting_structure": "a measured one from the Crystallography Open Database"}, "values": {"electron_mass_mₑ": 0.58, "electron_masses_by_direction_mₑ": {"along c": 0.56, "along a": 0.57, "along b": 0.6}, "electron_density_of_states_mass_mₑ": 0.57, "effective_density_of_conduction_states_at_300_K_per_cm3": 1.1e+19, "conduction_bottom_at": "Γ", "distance_to_the_next_conduction_band_eV": 0.51, "hole_mass_mₑ": 4.1, "hole_masses_by_direction_mₑ": {"along a": 2.6, "along b": 2.9, "along c": "over 50"}, "hole_density_of_states_mass_mₑ": 5.8, "effective_density_of_valence_states_at_300_K_per_cm3": 3.5e+20, "valence_top_at": "Γ", "distance_to_the_next_valence_band_eV": 0.0}, "ground_state": {"method": "r²SCAN", "program": "dft", "energy_above_hull_meV_per_atom": 0, "magnetic_order": "none"}, "notes_on_the_results": {"notes": ["Holes, whose edge lies at Γ: 2.64 mₑ along a, 2.86 along b and 200 along c, with a harmonic mean of 4.09. Their density-of-states mass, with all bands and valleys, is 5.82 mₑ. At the edge's own wavevector, the next band lies 0.01 eV lower. Among the states within 0.1 eV of the edge, that vertical distance falls to zero.", "The remaining notes are on the crystal's structure and ground state.", "Learned potentials relaxed some other structures of this formula and put them higher, and DFT didn't calculate them, so one may still be lower."]}, "run_times": {"this_property": ["r²SCAN single point with band energies, 6 runs (44 atoms, 16 k-points): from 21 s (bands at 26 k-points) to 86 s (bands at 320 k-points) on 16 vCPUs (AMD EPYC), summing to 5.5 min.", "BoltzTraP2, band interpolation and Boltzmann transport (44 atoms, 12 bands, 306 irreducible k-points): 9 s on 4 vCPUs (AMD EPYC).", "Together these used 89 vCPU-minutes."]}}